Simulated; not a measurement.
{"formula": "MnSO4", "space_group": "Cmcm", "property": "quasiparticle band gap", "method": {"name": "G₀W₀ from r²SCAN, without phonons or spin–orbit coupling, but for the values that name the coupling", "program": "VASP 6.6.1", "known_error": "In our tests on 16 magnetic insulators of 3d metals, G₀W₀ from r²SCAN missed the measured gap, mostly an optical one, by 0.35 eV on average and by 1.1 at worst, and was usually too narrow."}, "notes": ["The d orbitals of Mn are filled as in the ground state, but neither r²SCAN nor G₀W₀ has a U.", "Excitations within a partly filled d shell can absorb light far below this gap.", "VASP gives the quasiparticle levels, in the ground state's magnetic order, and our own scripts extrapolate them in k-points and basis and interpolate them between k-points.", "Coordinates of k are in the reciprocal axes of the conventional cell.", "The remaining notes are on the crystal's structure and ground state.", "r²SCAN+U can choose the wrong magnetic order, or give one to a crystal that really has none."], "caution": "The crystal's structure or ground state is in some doubt; see the notes after the results.", "structure": {"cell": {"a": 5.285, "b": 8.078, "c": 6.826}, "sites": [["Mn", "4a", 0, 0, 0], ["S", "4c", 0, 0.3536, 0.25], ["O", "8f", 0, 0.2544, 0.0709], ["O", "8g", 0.2302, 0.4622, 0.25]], "relaxed_in": "r²SCAN+U (U = 1.7 eV on Mn)", "starting_structure": "a measured one from the Crystallography Open Database"}, "values": {"band_gap_eV": 7.1, "gap_type": "indirect", "valence_top_at": "zone-boundary point k = (0.5, 0.5, 0.5)", "conduction_bottom_at": "Γ", "least_direct_gap_eV": 7.4, "least_direct_gap_at": "Γ", "numerical_error_eV": 0.1, "band_gap_with_spin_orbit_eV": 7.11, "band_gap_in_r²SCAN_eV": 3.75, "quasiparticle_weight_at_valence_top": 0.78, "quasiparticle_weight_at_conduction_bottom": 0.83}, "ground_state": {"method": "r²SCAN+U", "program": "our DFT code", "energy_above_hull_meV_per_atom": 0, "band_gap_eV": 4.85, "magnetic_order": "antiferromagnetic"}, "notes_on_the_results": {"notes": ["By their charge within the atoms' spheres, the states at the top are 66% Mn d and 24% O p, and those at the bottom 18% O s and 14% Mn d. At the bottom, most of the charge lies between the spheres. At the k-points that were calculated, the lowest empty level with 35% or more of its charge in d orbitals lies 0.47 eV above the bottom. It has 76% in them, with most on Mn. In r²SCAN a d level is the lowest. In these runs r²SCAN's own gap is 3.75 eV, and these two states lie 4.31 eV apart in it. The electrons' permittivity ε∞, in the RPA on r²SCAN's orbitals, is 2.8 on the finest mesh. The quasiparticles' weights Z are 0.78 at the top and 0.83 at the bottom.", "Convergence: meshes of 4 and 16 k-points, with the screening and the empty bands cut off at 100 eV, put the two edge states 7.03 eV apart. Extrapolating the mesh changes that by 0.00 eV, and extrapolating the basis by +0.07 eV. These steps are numerical, and only their sum is G₀W₀'s gap. The basis's effect was found on a coarse mesh, with cutoffs of up to 380 eV, and carried to these states by a fit on their orbitals. The gap's numerical error is about ±0.10 eV, mostly from the basis.", "With spin–orbit coupling and the spins along c, the gap is 7.11 eV and the lowest empty d level lies 0.47 eV above the bottom. The shifts are those of like states in self-consistent r²SCAN+U, at the edges' k-points and others near them in energy. That run has a U of 4 eV, starts from the collinear filling of the d orbitals, and tries no other.", "The remaining notes are on the crystal's structure and ground state.", "In rougher runs, whose k-points may differ, another magnetic order lies only 1.2 meV per Mn above the one that is given, and has a gap in r²SCAN+U that is about 0.6 eV narrower."]}, "run_times": {"this_property": ["Our DFT code, r²SCAN+U single point with band energies (12 atoms, 288 k-points, bands at 3 k-points, spin-polarised): 7 s on 16 vCPUs (AMD EPYC)."]}}